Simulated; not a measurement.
{"conductor": "NbSi2 (C40)", "space_group": "P6_222 (180)", "shape": "a free-standing wire along [2-1-10]", "atoms_in_the_bare_cut's_repeat": "Nb6Si12", "nominal_diameter_nm_at_r²SCAN's_lattice": 0.84, "series": ["The wires of NbSi2 (C40) along [2-1-10]", "Conductors' bare wires of about 0.8 nm in diameter"], "about": "The ballistic conductance counts the channels that are open along the current, with the atoms at rest. It's the most that this perfect periodic structure could pass, with ideal contacts, and isn't a resistivity: a real line conducts far less once it's longer than a mean free path, and roughness can scatter its surface's states most.", "method": "Plane-wave PAW DFT in VASP, in r²SCAN, PBEsol, RPBE and PBEsol+SOC, at 450 eV, with the datasets Si and Nb_pv, about 11 Å of vacuum and no dipole correction. The structure is r²SCAN's, and in PBEsol and RPBE it's scaled evenly to that method's own bulk volume, without being relaxed again. PBEsol+SOC adds spin–orbit coupling to PBEsol's converged potential, without further self-consistency. The self-consistent run, which gives the work function, has a Gaussian smearing of 0.06 eV, and k-points that span 60 Å or more. In its fixed potential we took the bands and their slopes at 44 k-points in r²SCAN, on a mesh that is 4 times as fine near the Fermi level. Our own script then continued each level linearly across its cell of that mesh, found the chemical potential at 300 K, and averaged the number of open channels over the electrons' energies. The bulk's values are calculated likewise, along the same direction. The nominal diameter and cross-section are those of a cylinder that holds the conductor's atoms at the bulk's mean volume for an atom. The excess energy is at 0 K, over as much of the bulk crystal as its atoms make. 1 fΩ m² is 10⁻¹⁵ Ω m², and one quantum is 77.5 µS.", "structure_found_by": "Of the round cuts of about this diameter through the crystal, we took the one that breaks the fewest bonds for its girth and keeps near the formula, by a count of bonds and not by DFT. It keeps r²SCAN's bulk lattice along its axis, in the shortest repeat. PBEsol relaxed all its atoms, both as cut and from a shaken start with no symmetry. The shaken one ended 0.203 eV lower, and r²SCAN then relaxed that. Longer repeats and other packings weren't searched, so it needn't be the lowest form, and a real wire might reconstruct or break up. r²SCAN's relaxation has 0.1 eV of smearing, and k-points that span 80 Å or more. With those it also tried a start with parallel moments and one with mixed signs. No moment of 0.1 μB stayed that lowers the cell by 3 meV, so the final runs start with no spin. r²SCAN was also searched again with its final run's settings, from parallel and mixed moments, and the lowest settled state is taken if it's over 3 meV lower, in that method alone and with no further relaxation.", "tests": "Our sums gave free electrons' exact conductance within 1% in one, two and three dimensions, but they can miscount at a node or a small gap, usually upwards, unless the mesh there is very fine. Several metals' bulk conductances are within about 1% of those that a second code, our DFT code, gave by another method, and CoSi's and CuAl2's within 3%. A finer mesh moved most tested bulks' by at most about 1%. In six wires, of Cu, Ru, Mo, NiAl, CoSi and NbAs, a cutoff of 600 eV, 5 Å more vacuum or denser k-points in the self-consistent run moved r²SCAN's conductance by at most 1.3%, its excess energy by 0.2% and its work function by 0.09 eV (2%). Two other settings matter more. ", "lab_check": "The conductance hasn't been checked against measurements. The work functions missed our check, on 24 clean faces of ten elements, in films of 1.5 nm or more, against Derry, Kern and Worth's recommended values (as arXiv:1902.07811 quotes them). On average r²SCAN's were 0.28 eV (5.9%) off, PBEsol's 0.20 eV (4.2%) and RPBE's 0.41 eV (8.7%), mostly too low, where our mark was 5%. Their changes between faces were 38 to 43% off, against a mark of 35%, though about 89% had the right sign.", "doubts": ["Some of these results are doubtful; see the notes after them."], "results": {"r²SCAN": {"ballistic_conductance_along": {"[2-1-10]": {"in_quanta_of_2e2_over_h": 3.6, "per_area_of_the_cross_section_per_fOhm_m2": 0.508, "the_bulk's_per_fOhm_m2": 0.358, "over_the_bulk's": 1.42, "quanta_with_the_chemical_potential_shifted_by_eV": {"-0.2": 3.39, "-0.1": 4.62, "+0.1": 2.19, "+0.2": 2.95}, "conductivity_over_the_bulk's_if_all_states_had_one_lifetime": 1.61}}, "density_of_states_at_the_chemical_potential_per_eV_and_atom_of_the_conductor": 0.353, "the_bulk's_density_of_states": 0.327, "work_function_eV": 4.59, "excess_energy_eV_per_atom": 0.869, "excess_energy_per_nominal_surface_J_m2": 1.99}, "PBEsol": {"lengths_scaled_by": 0.9958, "ballistic_conductance_along": {"[2-1-10]": {"in_quanta_of_2e2_over_h": 3.43, "per_area_of_the_cross_section_per_fOhm_m2": 0.488, "the_bulk's_per_fOhm_m2": 0.36, "over_the_bulk's": 1.36, "quanta_with_the_chemical_potential_shifted_by_eV": {"-0.2": 3.7, "-0.1": 4.59, "+0.1": 2.26, "+0.2": 3.38}, "conductivity_over_the_bulk's_if_all_states_had_one_lifetime": 1.45}}, "density_of_states_at_the_chemical_potential_per_eV_and_atom_of_the_conductor": 0.39, "the_bulk's_density_of_states": 0.353, "work_function_eV": 4.58, "excess_energy_eV_per_atom": 0.971, "excess_energy_per_nominal_surface_J_m2": 2.24}, "RPBE": {"lengths_scaled_by": 1.0076, "ballistic_conductance_along": {"[2-1-10]": {"in_quanta_of_2e2_over_h": 3.6, "per_area_of_the_cross_section_per_fOhm_m2": 0.501, "the_bulk's_per_fOhm_m2": 0.354, "over_the_bulk's": 1.42, "quanta_with_the_chemical_potential_shifted_by_eV": {"-0.2": 3.68, "-0.1": 4.53, "+0.1": 2.3, "+0.2": 3.42}, "conductivity_over_the_bulk's_if_all_states_had_one_lifetime": 1.58}}, "density_of_states_at_the_chemical_potential_per_eV_and_atom_of_the_conductor": 0.4, "the_bulk's_density_of_states": 0.365, "work_function_eV": 4.44, "excess_energy_eV_per_atom": 0.782, "excess_energy_per_nominal_surface_J_m2": 1.76}, "PBEsol+SOC": {"lengths_scaled_by": 0.9958, "ballistic_conductance_along": {"[2-1-10]": {"in_quanta_of_2e2_over_h": 3.38, "per_area_of_the_cross_section_per_fOhm_m2": 0.481, "the_bulk's_per_fOhm_m2": 0.36, "over_the_bulk's": 1.33, "quanta_with_the_chemical_potential_shifted_by_eV": {"-0.2": 3.71, "-0.1": 4.56, "+0.1": 2.25, "+0.2": 3.32}, "conductivity_over_the_bulk's_if_all_states_had_one_lifetime": 1.39}}, "density_of_states_at_the_chemical_potential_per_eV_and_atom_of_the_conductor": 0.387, "the_bulk's_density_of_states": 0.354}}, "agreement_on_the_conductance_per_area": {"[2-1-10]": {"range_across_methods_as_percent_of_their_mean": 6, "it_is": "above the bulk's in every method"}}, "inside_the_wire": {"about": "In r²SCAN. The shares of the conductance along [2-1-10] weigh each state by its projections on the atoms' spheres, which favour d orbitals.", "a_bond_joins_atoms_of_the_ideal_cut_within_A": 3.14, "percent_of_the_bulk's_bonds_lost": 33, "mean_change_in_a_bond's_length_percent": -2.2, "widest_distance_across_between_nuclei_A": 7.2, "percent_of_atoms_that_lost_a_bond": 78, "percent_of_the_conductance_on_those": 95}, "structure_in_r²SCAN": {"repeat_A": [[4.8062, 0.0, 0.0]], "currents'_directions": {"[2-1-10]": [1.0, 0.0, 0.0]}, "atoms_A": [["Si", 3.796, 5.032, 6.903], ["Si", 1.25, 3.894, 6.781], ["Si", 1.0, 5.015, 8.941], ["Si", 3.546, 3.874, 9.044], ["Nb", 3.55, 6.536, 8.955], ["Nb", 1.172, 2.469, 9.023], ["Nb", 1.247, 6.554, 6.914], ["Nb", 3.624, 2.489, 6.777], ["Nb", 2.392, 4.913, 11.026], ["Nb", 2.405, 4.965, 4.816], ["Si", -0.013, 3.544, 11.182], ["Si", -0.019, 5.973, 11.401], ["Si", 0.01, 6.032, 4.458], ["Si", 0.004, 3.599, 4.637], ["Si", 3.609, 7.268, 6.174], ["Si", 1.188, 7.239, 9.706], ["Si", 1.216, 1.522, 6.473], ["Si", 3.58, 1.496, 9.307]]}, "notes_on_the_results": {"doubts": ["An atom moved by 1.1 Å from the ideal cut, so this has partly rebuilt itself, and may no longer have the named faces or the crystal's packing."]}, "run_times": ["r²SCAN relaxation of a bulk crystal, in VASP, 2 runs (9 atoms): 94 to 308 s each on 16 vCPUs (AMD EPYC).", "r²SCAN bands of a bulk crystal, in VASP (9 atoms): 323 s on 32 vCPUs (AMD EPYC).", "PBEsol relaxation of a bulk crystal, in VASP, 2 runs (9 atoms): 70 to 167 s each on 16 vCPUs (AMD EPYC).", "PBEsol bands of a bulk crystal, in VASP (9 atoms): 148 s on 32 vCPUs (AMD EPYC).", "RPBE relaxation of a bulk crystal, in VASP, 2 runs (9 atoms): 39 to 211 s each on 16 vCPUs (AMD EPYC).", "RPBE bands of a bulk crystal, in VASP (9 atoms): 191 s on 32 vCPUs (Intel Xeon).", "PBEsol bands with spin–orbit coupling of a bulk crystal, in VASP (9 atoms): 907 s on 32 vCPUs (AMD EPYC).", "PBEsol relaxation of a wire, in VASP, which ended unfinished (18 atoms): 578 s on 32 vCPUs (AMD EPYC).", "PBEsol relaxation of a wire, in VASP, 2 runs (18 atoms): 108 to 208 s each on 32 vCPUs (AMD EPYC).", "r²SCAN relaxation of a wire, in VASP (18 atoms): 733 s on 32 vCPUs (AMD EPYC).", "r²SCAN single point of a wire, in VASP, 4 runs (18 atoms): 300 to 777 s each on 32 vCPUs (AMD EPYC, Intel Xeon).", "r²SCAN bands of a wire, in VASP (18 atoms): 712 s on 32 vCPUs (AMD EPYC).", "r²SCAN single point of a bulk crystal, in VASP (9 atoms): 453 s on 16 vCPUs (AMD EPYC).", "PBEsol bands of a wire, in VASP (18 atoms): 377 s on 32 vCPUs (AMD EPYC).", "PBEsol single point of a bulk crystal, in VASP (9 atoms): 187 s on 16 vCPUs (AMD EPYC).", "RPBE bands of a wire, in VASP (18 atoms): 474 s on 32 vCPUs (Intel Xeon).", "RPBE single point of a bulk crystal, in VASP (9 atoms): 201 s on 16 vCPUs (AMD EPYC).", "PBEsol bands with spin–orbit coupling of a wire, in VASP (18 atoms): 1,383 s on 32 vCPUs (AMD EPYC)."]}